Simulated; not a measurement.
{"formula": "Tl2IF5", "space_group": "P-1", "property": "band gap", "method": {"name": "HSE06, without phonons or spin–orbit coupling, but for the values that name the coupling", "program": "dft", "known_error": "In our tests on 150 semiconductors to which it gave 1 to 4 eV, HSE06 missed the measured gap by 0.3 eV on average, and was up to about 1 eV too narrow in ionic ones."}, "notes": ["The change that spin–orbit coupling makes to the gap is from HSE06 made self-consistent with it.", "In our tests on 16 gaps under 4 eV, HSE06 with the coupling was 0.2 eV narrower than measured on average, and it can be 1 eV narrower in an ionic crystal.", "Coordinates of k are in the reciprocal axes of the conventional cell."], "caution": "The crystal's structure or ground state is in some doubt; see the notes after the results.", "values": {"band_gap_eV": 3.34, "gap_type": "indirect", "valence_top_at": "zone-boundary point k = (0.5, −0.5, 0.5)", "conduction_bottom_at": "zone-boundary point k = (0.5, 0, 0.5)", "least_direct_gap_eV": 3.65, "least_direct_gap_at": "zone-boundary point k = (0.5, 0, 0.5)", "band_gap_with_spin_orbit_eV": 3.26, "least_direct_gap_with_spin_orbit_eV": 3.56}, "structure": {"cell": {"a": 3.632, "b": 6.598, "c": 7.136, "alpha": 116.66, "beta": 82.43, "gamma": 91.59}, "sites": [["Tl", "2i", 0.4522, 0.3295, 0.6439], ["I", "1a", 0, 0, 0], ["F", "1g", 0, 0.5, 0.5], ["F", "2i", 0.1372, 0.0133, 0.2738], ["F", "2i", 0.2094, 0.3087, 0.0521]], "relaxed_in": "r²SCAN+rVV10", "starting_structure": "a calculated one from the Alexandria database"}, "ground_state": {"method": "r²SCAN+rVV10", "program": "dft", "energy_above_hull_meV_per_atom": 123, "band_gap_eV": 2.75, "band_gap_with_spin_orbit_eV": 2.67, "magnetic_order": "none"}, "notes_on_the_results": {"notes": ["The remaining notes are on the crystal's structure and ground state.", "The crystal's relaxation moved far from the starting structure."]}, "run_times": {"this_property": ["HSE06 single point with band energies, 2 runs (8 atoms): 9 s (72 k-points, bands at 7 k-points) and 10 s (40 k-points, bands at 2 k-points) on 16 vCPUs.", "HSE06+SOC single point with band energies (8 atoms, 40 k-points, bands at 2 k-points): 30 s on 16 vCPUs (AMD EPYC).", "Together these used 13 vCPU-minutes."]}}